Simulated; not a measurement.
{"formula": "Mg2PdCu", "space_group": "P4/mmm", "property": "electric field gradients and quadrupole couplings", "method": {"name": "r²SCAN", "program": "our DFT code", "known_error": "In our tests on 74 crystals, 83 quadrupole couplings of various elements lay typically 10% from the measured ones, and within 25% four times in five, though small ones can be far off."}, "notes": ["The gradients are for atoms at rest. Vzz is the tensor's principal value of largest size. A coupling is the size of eQVzz/h, for the isotope's tabulated quadrupole moment Q (Stone, IAEA, INDC(NDS)-0833, 2021).", "The gradient at Pd is what is left of large parts that cancel. In our repeats of gradients over 0.3 × 10²¹ V/m² that passed our other checks, our DFT code's and VASP's sizes differed by over a quarter at 3 of 36 sites of Pd and 12 of 55 of Pt."], "caution": "Some of these results are doubtful; see the notes after them.", "structure": {"cell": {"a": 3.148, "c": 6.254}, "sites": [["Mg", "2g", 0, 0, 0.251], ["Pd", "1c", 0.5, 0.5, 0], ["Cu", "1d", 0.5, 0.5, 0.5]], "relaxed_in": "r²SCAN", "starting_structure": "a calculated one, made by putting other elements into a structure from the Materials Project or the Crystallography Open Database and relaxing it with the learned potential PET-OMat"}, "values": {"sites": {"Mg": {"Vzz_1e21_V_per_m2": -0.1, "asymmetry": 0.0, "isotope": "25Mg", "quadrupole_coupling_size_MHz": 0.465, "highest_NQR_line_MHz": 0.139}, "Pd": {"Vzz_1e21_V_per_m2": 1.64, "asymmetry": 0.0, "isotope": "105Pd", "quadrupole_coupling_size_MHz": 26.1, "highest_NQR_line_MHz": 7.84}, "Cu": {"Vzz_1e21_V_per_m2": -0.32, "asymmetry": 0.0, "Vzz_axis": "along c", "isotope": "63Cu", "quadrupole_coupling_size_MHz": 1.68, "highest_NQR_line_MHz": 0.842}}}, "ground_state": {"method": "r²SCAN", "program": "our DFT code", "energy_above_hull_meV_per_atom": 37, "magnetic_order": "none"}, "notes_on_the_results": {"notes": ["At Cu, a coarser mesh of k-points changes the gradient by 17%.", "By Löwdin's projections, Cu's d orbitals hold 9.86 electrons, and dxy + dx²−y² − (dxz + dyz)/2 − dz² is 0.00, with z along the axis of Vzz. These counts move charge from anions to cations, so they compare only between sites with like neighbours, and to about 0.03 electron. A positive imbalance makes Vzz more positive, but uneven p orbitals, which aren't counted, often outweigh it.", "At Mg and Pd, a coarser mesh of k-points may change the gradient by up to a quarter, or by 0.04 × 10²¹ V/m² where it is small."]}, "run_times": {"this_property": ["Our DFT code, r²SCAN single point with electric field gradients (4 atoms, 16,250 k-points): 16 s on 16 vCPUs (AMD EPYC).", "Our DFT code, r²SCAN single point with electric field gradients (4 atoms, 6,084 k-points): 23 s on 4 vCPUs (AMD EPYC).", "Our DFT code, r²SCAN single point (4 atoms, 3,388 k-points): 19 s on 4 vCPUs (AMD EPYC).", "Together these used 7.1 vCPU-minutes."]}}